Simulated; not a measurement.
{"material": "amorphous Hf₆₂Si₃₈ oxynitride with 41% N", "nominal_atomic_percent": {"Hf": 23.31, "N": 25.59, "O": 36.82, "Si": 14.29}, "how_its_cells_were_made": "The learned potential PET-MAD-S 1.6 cooled 6 melts of about 100 atoms (starting temperature 4100 to 4500 K) at 89 to 99 K/ps, with its pressure corrected to DFT's, to 45% of their starting temperature, and then to 300 K in a few ps. VASP, in r²SCAN+rVV10 without spin, then relaxed each glass's atoms and volume at 0 K. Springs kept the hot anions from pairing. So fast a quench leaves more disorder than a real glass has, and the composition may really crystallise or unmix.", "cell": "Number 5 of 6. One cell's values scatter about the glass's.", "atoms_in_the_cell": {"Hf": 24, "N": 26, "O": 37, "Si": 14}, "structure": {"method": "A learned potential's quench, last relaxed in r²SCAN+rVV10 by our DFT code.", "cubic_cell_side_angstrom": 10.657, "positions_angstrom": {"Hf": [[10.3, 2.64, 8.87], [9.79, 5.93, 10.1], [7.82, 8.53, 10.25], [7.63, 10.14, 4.71], [0.07, 9.28, 4.08], [1.72, 1.92, 2.77], [7.01, 3.67, 4.1], [9.15, 0.99, 1.67], [8.14, 5.39, 7.44], [0.17, 9.43, 10.02], [2.48, 9.66, 1.82], [4.67, 2.14, 1.36], [9.25, 8.46, 7.38], [2.33, 7.99, 7.36], [3.16, 7.55, 4.24], [4.3, 5.29, 2.19], [9.87, 4.4, 2.6], [5.56, 8.68, 7.21], [3.43, 0.15, 5.0], [5.63, 8.81, 2.47], [7.28, 1.24, 9.54], [3.78, 3.5, 4.54], [2.09, 4.46, 0.31], [0.41, 6.27, 5.38]], "N": [[1.74, 8.31, 0.25], [4.3, 1.99, 5.98], [3.24, 6.19, 0.77], [2.79, 1.0, 1.1], [8.87, 2.26, 10.56], [2.02, 6.14, 6.68], [8.69, 1.68, 7.95], [0.93, 2.82, 10.56], [9.84, 7.87, 0.5], [0.34, 0.16, 1.06], [3.75, 4.27, 7.53], [7.83, 5.58, 3.23], [8.44, 4.99, 0.7], [8.06, 2.94, 2.45], [8.35, 7.04, 8.9], [5.26, 3.49, 3.08], [5.83, 1.87, 7.98], [0.88, 3.56, 7.16], [4.28, 8.9, 0.61], [1.31, 8.0, 2.82], [10.61, 4.49, 4.51], [7.27, 1.54, 5.39], [3.83, 9.37, 3.39], [1.1, 0.52, 9.19], [0.44, 5.63, 1.25], [6.14, 9.28, 9.13]], "O": [[8.22, 3.8, 6.07], [1.82, 2.59, 4.79], [5.07, 6.79, 6.86], [3.72, 1.54, 3.48], [9.42, 4.46, 8.76], [1.32, 8.2, 5.37], [7.11, 7.58, 1.31], [6.35, 4.87, 8.0], [9.61, 7.36, 4.19], [9.59, 9.62, 5.72], [9.05, 9.66, 9.0], [10.0, 2.0, 5.55], [9.15, 10.38, 3.32], [9.89, 6.56, 6.86], [1.48, 5.23, 9.17], [5.45, 10.41, 5.93], [3.72, 8.67, 5.96], [0.57, 8.52, 8.18], [3.09, 1.96, 8.5], [6.4, 10.5, 3.14], [7.13, 8.23, 3.96], [3.65, 10.1, 8.76], [3.93, 3.58, 0.36], [5.95, 5.34, 1.14], [7.9, 10.49, 0.51], [6.44, 2.75, 0.22], [7.61, 6.4, 5.78], [1.56, 0.02, 3.76], [3.48, 7.52, 8.95], [4.88, 7.02, 3.14], [10.5, 2.5, 2.54], [3.18, 5.5, 4.13], [5.3, 0.67, 10.61], [7.38, 8.98, 6.58], [2.25, 0.03, 6.69], [5.45, 4.47, 5.51], [2.56, 3.72, 2.42]], "Si": [[4.81, 9.92, 9.97], [0.67, 7.36, 1.35], [0.48, 3.19, 5.55], [2.47, 0.5, 8.22], [8.57, 2.2, 6.36], [4.29, 2.61, 7.65], [8.01, 6.89, 4.32], [1.39, 1.23, 0.09], [5.14, 5.18, 6.98], [7.86, 3.34, 0.77], [7.32, 5.96, 1.6], [3.27, 7.59, 10.56], [2.03, 4.75, 7.66], [5.85, 1.33, 6.36]]}}, "density": {"method": "The volume that VASP's r²SCAN+rVV10 gave after the learned potential's quench.", "known_error": "It was 4% from the measured density (root mean square) in 45 oxide glasses and dense films.", "g_per_cm3": 7.73}, "thermal_conductivity": {"method": "Calculated by the harmonic theory of Allen and Feldman, in r²SCAN+rVV10 without spin, by our plane-wave PAW DFT code. That relaxed the cell's atoms again at its volume, to 0.003 eV/Å, and found its force constants by perturbation theory, at 500 eV and Γ. They were interpolated to 4×4×4 wavevectors, with the long-ranged forces of the Born charges. A mode's diffusivity sums its couplings to the others by the heat flux, and we gave that sum's delta function a Gaussian's standard deviation of 1.3 meV, which is four spacings of the lower half of the modes. The modes have Bose–Einstein statistics, and the structure is frozen at every temperature. Anharmonicity, the long free paths of sound waves, any electrons' heat and a film's interfaces are left out.", "known_error": "It usually reads low, and it failed its check on films. For about 55 bulk oxide glasses at room temperature, it gave a median 0.8 of the measured value, and 0.65 to 1.1 for eight in ten. About a quarter of those were measured as diffusivities, which we multiplied by our own heat capacities. For 19 oxide and nitride films the median was 0.8 too, but that range was 0.5 to 1.6, and it predicted the changes between one laboratory's films no better than assuming none. In–Zn and In–Ga–Zn oxides read 0.45 to 0.75, and no oxide of Hf or Zr could be checked. Other temperatures are nearly unchecked, and the cold values can be much lower still, as Si₃N₄'s was at 100 K.", "at_300_k_w_per_m_k": 0.726, "along_x_y_and_z_at_300_k_w_per_m_k": [0.77, 0.715, 0.691], "by_temperature_w_per_m_k": {"100 K": 0.335, "150 K": 0.47, "200 K": 0.579, "250 K": 0.663, "300 K": 0.726, "400 K": 0.808, "500 K": 0.857, "600 K": 0.888}}, "dielectric_response": {"method": "Perturbation theory in r²SCAN+rVV10 by our DFT code, on a shifted 2×2×2 mesh, with the ions' part from the harmonic modes at Γ. One soft mode can dominate that part in a cell.", "known_error": "These weren't themselves checked against measurements. In 356 oxide cells both constants were a median 2% above those of a method in VASP, whose static constant erred by about 25% against measured oxides. That one was 1.6 to 1.8 times too high for five of nine films with much La or Zr, and only 0.4 to 0.6 of the four highest measured constants, those of Nb₂O₅, SrTa₂O₆, LaLuO₃ and a bismuth borate.", "electronic_dielectric_constant": 4.81, "static_dielectric_constant": 17.5, "mean_born_charges_e": {"Hf": 4.89, "N": -2.88, "O": -2.44, "Si": 3.4}}, "run_times": ["r²SCAN+rVV10 relaxation, perturbation theory with a field and Allen–Feldman sums in our DFT code (101 atoms): 1,866 s on 16 vCPUs (Intel Xeon)."]}